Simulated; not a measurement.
{"fragment": "CH3CN", "formula": "C2H3N", "covered_by": "Co*, 3 in the cell, or 2.7 a nm²", "face": "CoSi₂(111)", "about": "Part of a network of reactions for the thermal atomic layer deposition of CoSi2 on itself. The slab was cut from the crystal at rev-vdW-DF2's lattice (a = 5.349 Å), and is 10.7 Å thick, with its lowest 50% of atoms held and Si outermost. In rev-vdW-DF2 it had the lowest surface energy of 18 endings of 9 low-index faces that aren't polar, each in its smallest cell, at chemical potentials midway between those of the film's equilibria with its two neighbouring solids. In rev-vdW-DF2's tests of this slab with Cl, CO and an adatom, a finer k-mesh than the energies' moved an energy of adsorption by up to 0.02 eV (1.6%), a wider cell (where the site was the same) by 0.01 eV (1.2%), and more held layers by 0.09 eV (7.5%), where the percentages are of those energies' mean size.", "method": "Plane-wave PAW DFT in our DFT code. rev-vdW-DF2 made the structures and vibrations, from starts that learned potentials proposed, and r²SCAN+rVV10, optB88-vdW and RPBE are single points on those structures. optB88-vdW is close kin to rev-vdW-DF2, so their agreement shows little. RPBE has no dispersion, so it binds large fragments too weakly, to the slab and to each other. A star marks what is adsorbed. Energies are electronic, with no zero-point energy unless they say so. PET-MAD ran with D3 dispersion. The slab is Co36Si72, with its lowest 54 atoms held, in a cell of 1.12 nm² by 30 Å, with a dipole correction. Its k-mesh is 2×2 shifted for structures and 3×3 shifted for energies, which are extrapolated from a Gaussian smearing of 0.2 eV. Each energy had a search for lower electronic states. rev-vdW-DF2's also tested for a magnet, and the other methods have spin only where it found one. In a bond or a structure the slab's atoms are marked (s) and the layer's (l), and z is from the slab's highest atom under the layer alone. Atoms count as bonded within 1.22 times the sum of their covalent radii plus 0.1 Å, and hollows of different stacking aren't told apart. Wavenumbers are with the slab held still, so by the reduced mass the stretch of a bond to one of its atoms is too low, by up to about half where that atom is much the lighter. The layer is held still too, so the stretch of a heavy atom's bond to one of its light atoms can be several times too low. The layer serves as the surface. Its atoms stay near their places in the lowest arrangement found in which all touch the slab, and none of the slab's moves by over about 1.8 Å. Each energy is taken against that layer alone. Whatever the equation names is added to the whole layer. Whether such a layer would form, or last at a process's temperature, isn't tested here.", "the_layer_alone_in_rev-vdW-DF2": {"copies_by_their_bonds": {"Co to 3 Co and 4 Si": 3}}, "known_errors": ["Against 9 binding energies of H, O and small molecules on Ru, Rh and Ir, derived from measurements, the mean absolute error was 0.33 eV (29% of the mean size) in rev-vdW-DF2, 0.49 (43%) in r²SCAN+rVV10, 0.33 (29%) in optB88-vdW and 0.29 (25%) in RPBE. In rev-vdW-DF2, all of them were too strong. RPBE's error is mostly that of NH₃ and two alkanes, which it binds too weakly or not at all. In rev-vdW-DF2, 7 differences between them of over 0.2 eV (0.61 on average) were 25% off, and 100% had the right sign. So rev-vdW-DF2 missed our pass mark (0.2 eV and 25%, with differences under 50% off and 85% right in sign). Trends between faces are barely tested. No measured case had a halogen, a precursor or a large ligand, or was on Mo or a compound.", "That check is of clean faces. Among spectators only two values were checked, water's binding among O on Ru and CO's barrier to burning among O on Rh (with 0.44 of a layer, against the measured 0.5), and the mean absolute error was 0.18 eV (20% of the mean size) in rev-vdW-DF2, 0.33 (37%) in r²SCAN+rVV10, 0.18 (21%) in optB88-vdW and 0.27 (30%) in RPBE. These are too few for a pass.", "A lower arrangement may exist. A fragment that is no step's reactant has seldom had such a start.", "Of 161 random states and tops on covered faces, a search twice as long from another seed found one lower by over 0.1 eV for 29 (18%), by 1.12 eV at most, and only a higher one for 25. It found one for 1 of the 2 that had none.", "In 14 random cases with no spin in the narrower cells, VASP's r²SCAN+rVV10 gave the saddles' heights over their two ends within 0.008 eV of this program's on average (1.0% of their mean size), and 0.04 eV at worst."], "search": "The learned potential PET-MAD relaxed 112 starts, and then 64 changes to the lowest. Another learned potential relaxed the lowest again, with more starts. DFT relaxed 5 of the proposed structures.", "reaction": "CH3CN(g) → CH3CN*", "its_energy_eV": {"covered": {"rev-vdW-DF2": -1.33, "r²SCAN+rVV10": -1.33, "optB88-vdW": -1.27, "RPBE": -0.46, "range": "0.87 eV, 79% of their mean size (0.06 eV without RPBE)", "signs": "agree"}, "clean": {"rev-vdW-DF2": -1.25, "r²SCAN+rVV10": -1.5, "optB88-vdW": -1.18, "RPBE": -0.4}}, "rise_from_the_clean_face_eV": {"rev-vdW-DF2": -0.08, "r²SCAN+rVV10": 0.18, "optB88-vdW": -0.09, "RPBE": -0.06, "range": "0.27 eV, 263% of their mean size (0.27 eV without RPBE)", "signs": "differ"}, "in_rev-vdW-DF2": {"bonded": "C to 1 Co; N to 1 Co and 1 Si", "bonded_on_the_clean_face": "C to 1 Co and 1 Si; N to 1 Co and 1 Si", "bonds_to_the_slab_Å": {"C5–Co(l)": [1.9], "N6–Si(s)": [1.75], "N6–Co(s)": [2.03]}, "own_bonds_Å": {"C1–H2": 1.1, "C1–H3": 1.1, "C1–H4": 1.1, "C1–C5": 1.51, "C5–N6": 1.29}, "bader_charge_e": -0.99, "bader_charges_e": {"C1": 0.02, "H2": 0.04, "H3": 0.02, "H4": 0.04, "C5": 0.47, "N6": -1.58}, "work_function_eV": {"the_layer_alone": 4.92, "with_it": 4.42}, "moment_of_the_cell_μB": {"the_layer_alone": 2.09, "with_it": 1.25}, "wavenumbers_cm-1": "51 82 146 207 327 378 423 595 930 952 1042 1320 1409 1419 1477 2934 2999 3033", "structure_Å": "C1 0.00 0.00 2.79; H2 -0.82 0.61 3.20; H3 -0.11 -1.03 3.14; H4 0.95 0.41 3.17; C5 -0.01 0.08 1.29; N6 -0.01 1.20 0.64; Co(l) -0.01 -1.53 0.29; Co(s) -0.01 0.37 -1.21; Si(s) -0.01 2.61 -0.38"}, "doubts": ["Some of these results are doubtful; see the notes after them."], "notes_on_the_results": {"doubts": ["CH3CN* has a moment in r²SCAN+rVV10 that differs from rev-vdW-DF2's by over 2 μB, so that energy may include the slab's own magnetism.", "The layer alone has a moment in r²SCAN+rVV10 that differs from rev-vdW-DF2's by over 2 μB, so that energy may include the slab's own magnetism."]}, "run_times": ["a search for a fragment's layers with the learned potential PET-MAD (134 atoms): 1,951 s on 16 vCPUs (AMD EPYC).", "anneals by molecular dynamics, and relaxations with a learned potential, and not DFT (111 atoms): 130 s on one shared H100.", "relaxations with a learned potential, and not DFT, 2 runs (111 to 117 atoms): 1 to 20 s each on one shared H100.", "rev-vdW-DF2 relaxation of a slab in our DFT code, 9 runs (111 to 117 atoms): 148 to 1,201 s each on 16 vCPUs (AMD EPYC, Intel Xeon).", "rev-vdW-DF2 single point on a slab in our DFT code, with a search for lower electronic states, 4 runs (111 to 117 atoms): 382 to 861 s each on 32 vCPUs (AMD EPYC, Intel Xeon).", "a search for a fragment's poses with the learned potential PET-MAD (117 atoms): 932 s on 16 vCPUs (AMD EPYC).", "r²SCAN+rVV10 single point on a slab in our DFT code, with a search for lower electronic states, 2 runs (111 to 117 atoms): 300 to 381 s each on 32 vCPUs (AMD EPYC, Intel Xeon).", "optB88-vdW single point on a slab in our DFT code, with a search for lower electronic states, 2 runs (111 to 117 atoms): 244 to 304 s each on 32 vCPUs (AMD EPYC, Intel Xeon).", "RPBE single point on a slab in our DFT code, with a search for lower electronic states, 2 runs (111 to 117 atoms): 215 to 475 s each on 32 vCPUs (Intel Xeon).", "rev-vdW-DF2 single point on a slab in our DFT code, with a search for lower electronic states (111 atoms): 945 s on 16 vCPUs (Intel Xeon).", "rev-vdW-DF2 force constants of an adsorbate by finite differences in our DFT code (117 atoms): 2,048 s on 16 vCPUs (Intel Xeon)."]}